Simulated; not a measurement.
{"material": "amorphous Zr₀.₆Ta₀.₄O₂.₂ on Si", "family": "amorphous insulators on silicon, germanium and other cubic channels", "design": {"channel": "Si", "host": "Zr", "guest": "Ta", "share": 0.4, "nitrogen": 0}, "what": "one cell of amorphous Zr₀.₆Ta₀.₄O₂.₂", "formula": "Ta12Zr18O66", "method": "Quenched from the melt with the learned potential PET-MAD, which also gave the vibrations, and relaxed with its cell in r²SCAN (our DFT code). The gap with vibrations is from one snapshot, so its difference from the gap at rest is noisy. A gap is at Γ. It passes over one filled level for every 20 anions, and up to as many empty ones that are spread over fewer than ten atoms. The optical permittivity is from r²SCAN in VASP.", "check_against_measurements": {"summary": "This method failed its check, against internal photoemission from one group on 12 channels and photoemission from seven groups on silicon. Between channels, a change in the insulator's conduction edge over the channel's valence edge was 0.68 eV off (root mean square), where 0.5 was allowed and predicting no change gives 0.70. A change of insulator was 0.69 eV off for electrons, against 0.64, and 0.87 for holes, against 0.92. Without silica, both were about twice as far off as predicting no change. Against internal photoemission, the conduction edges of insulators other than silica lay 0.5 eV too low on silicon, on average, and 0.5 eV too high on germanium. Barriers for holes were 0.7 eV too high on average, and Al₂O₃'s and HfO₂'s on silicon 0.9 to 2.3 eV too high. Nine of the alloy channels weren't compared, SiGe among them. The channel's gap, which the barrier for electrons subtracts, is unchecked, as are the density, the permittivity and the bonds.", "properties": {}}, "caveats": ["By our own rule, a cell is partly crystallised if its cations' strongest Bragg peak is over half a perfect crystal's. Glassy ones have 0.15 to 0.4 of it, and some lie between.", "The hybrid's gaps of these glasses can miss those of real films by about 2 eV either way. Silica's is 9.9 eV against a measured 8.9 (Afanas'ev and Stesmans, 2000)."], "quench_ps": 14.1, "partly_crystallised": false, "density_g_cm3": 6.341, "optical_permittivity_zz": 4.523, "gap_ev": {"r2scan": 3.945, "hse06": 5.006, "dielectric_dependent_pbe0": 5.507, "dielectric_dependent_pbe0_with_vibrations": 4.935}, "cations": {"Ta": {"anions_around": 5.75, "median_bond_angstrom": 1.964}, "Zr": {"anions_around": 6.556, "median_bond_angstrom": 2.149}}, "largest_force_left_ev_angstrom": 0.125, "structure_from_learned_potential": {"lattice_angstrom": [[11.006, 0.0, 0.0], [0.0, 11.006, 0.0], [0.0, 0.0, 11.006]], "sites_fractional": [["O", 0.4962, 0.0565, 0.6006], ["Zr", 0.0854, 0.6199, 0.3757], ["O", 0.2588, 0.867, 0.2066], ["O", 0.0309, 0.8936, 0.6612], ["Zr", 0.0316, 0.0664, 0.0283], ["Zr", 0.0862, 0.7766, 0.1129], ["O", 0.1935, 0.0832, 0.1367], ["O", 0.576, 0.9069, 0.7932], ["O", 0.5837, 0.6475, 0.4335], ["O", 0.1039, 0.3166, 0.8138], ["Ta", 0.8463, 0.3096, 0.1751], ["O", 0.1445, 0.287, 0.4652], ["Zr", 0.3113, 0.6916, 0.8386], ["O", 0.9431, 0.5525, 0.2723], ["O", 0.6902, 0.2316, 0.5503], ["Ta", 0.1971, 0.4118, 0.9248], ["Ta", 0.7383, 0.3388, 0.6681], ["O", 0.4475, 0.6149, 0.1491], ["Zr", 0.9102, 0.9197, 0.3276], ["O", 0.7122, 0.4765, 0.538], ["O", 0.4655, 0.3864, 0.2202], ["Ta", 0.264, 0.388, 0.532], ["O", 0.16, 0.7113, 0.5227], ["O", 0.0942, 0.8916, 0.9645], ["O", 0.8084, 0.7608, 0.3883], ["O", 0.7852, 0.8339, 0.847], ["O", 0.5728, 0.4136, 0.7052], ["O", 0.0583, 0.0545, 0.3566], ["O", 0.3123, 0.5097, 0.8441], ["O", 0.46, 0.1465, 0.1399], ["Ta", 0.4336, 0.9875, 0.7334], ["O", 0.3954, 0.5234, 0.5764], ["O", 0.2966, 0.2709, 0.6651], ["O", 0.8361, 0.443, 0.7848], ["O", 0.7535, 0.0087, 0.6606], ["O", 0.2385, 0.4957, 0.3811], ["O", 0.2572, 0.0154, 0.7043], ["O", 0.2403, 0.9301, 0.4677], ["O", 0.6872, 0.6478, 0.2221], ["Zr", 0.6139, 0.5002, 0.1273], ["Ta", 0.6435, 0.7926, 0.326], ["Ta", 0.5586, 0.5571, 0.5774], ["O", 0.7361, 0.1875, 0.1549], ["O", 0.9678, 0.2328, 0.0819], ["O", 0.2488, 0.7146, 0.0061], ["Zr", 0.7958, 0.5587, 0.3667], ["O", 0.7406, 0.9292, 0.2499], ["Zr", 0.3944, 0.7986, 0.0931], ["Zr", 0.6703, 0.0517, 0.5114], ["O", 0.598, 0.8894, 0.4551], ["O", 0.9422, 0.5727, 0.5013], ["O", 0.1536, 0.7441, 0.7738], ["O", 0.1716, 0.6302, 0.2051], ["O", 0.3749, 0.9402, 0.9785], ["O", 0.4137, 0.319, 0.4505], ["Zr", 0.3273, 0.1104, 0.0106], ["Ta", 0.2148, 0.9998, 0.314], ["O", 0.71, 0.4194, 0.2668], ["O", 0.4572, 0.1199, 0.8435], ["O", 0.6947, 0.6255, 0.9577], ["Ta", 0.1716, 0.1725, 0.7361], ["O", 0.5279, 0.8668, 0.2059], ["O", 0.5893, 0.1376, 0.344], ["O", 0.324, 0.1266, 0.3347], ["O", 0.1531, 0.4801, 0.6286], ["O", 0.6027, 0.6669, 0.7011], ["Ta", 0.1878, 0.845, 0.6189], ["O", 0.9053, 0.3335, 0.5962], ["O", 0.0461, 0.138, 0.6368], ["O", 0.9303, 0.6512, 0.7713], ["O", 0.5622, 0.3951, 0.9823], ["O", 0.8475, 0.0585, 0.4379], ["O", 0.4793, 0.7324, 0.9265], ["Zr", 0.7414, 0.0357, 0.8346], ["O", 0.0571, 0.5062, 0.9409], ["Zr", 0.9804, 0.8287, 0.8323], ["O", 0.9506, 0.7135, 0.0081], ["Zr", 0.3091, 0.5074, 0.2094], ["O", 0.8051, 0.4393, 0.0616], ["O", 0.916, 0.2999, 0.3306], ["O", 0.916, 0.0272, 0.8838], ["O", 0.0467, 0.7927, 0.3118], ["Zr", 0.5049, 0.308, 0.8455], ["Zr", 0.6209, 0.0429, 0.1576], ["Zr", 0.9777, 0.5054, 0.6631], ["Ta", 0.6366, 0.7459, 0.848], ["O", 0.9732, 0.942, 0.1547], ["Ta", 0.457, 0.2349, 0.3105], ["O", 0.1669, 0.1116, 0.9027], ["O", 0.3619, 0.8155, 0.6983], ["O", 0.6542, 0.0061, 0.9937], ["O", 0.3326, 0.2836, 0.9245], ["Zr", 0.9768, 0.2011, 0.4708], ["O", 0.224, 0.4011, 0.0955], ["Zr", 0.8783, 0.5572, 0.936], ["O", 0.6858, 0.2263, 0.8012]]}, "structure_after_r2scan": {"lattice_angstrom": [[10.865, -0.119, -0.28], [-0.119, 10.985, 0.131], [-0.28, 0.131, 10.693]], "sites_fractional": [["O", 0.5376, 0.0551, 0.6537], ["Zr", 0.1016, 0.5851, 0.3898], ["O", 0.2579, 0.8887, 0.1832], ["O", 0.0158, 0.8767, 0.5506], ["Zr", 0.0209, 0.0679, 0.0177], ["Zr", 0.0845, 0.7736, 0.1214], ["O", 0.1893, 0.1158, 0.1275], ["O", 0.5776, 0.9087, 0.8282], ["O", 0.5742, 0.6391, 0.4146], ["O", 0.0939, 0.3261, 0.7937], ["Ta", 0.8627, 0.3253, 0.1843], ["O", 0.1498, 0.2426, 0.5403], ["Zr", 0.2727, 0.6974, 0.8253], ["O", 0.9535, 0.503, 0.2854], ["O", 0.7536, 0.1976, 0.5853], ["Ta", 0.2243, 0.4172, 0.8823], ["Ta", 0.7502, 0.348, 0.6724], ["O", 0.445, 0.6129, 0.1455], ["Zr", 0.9292, 0.8993, 0.3623], ["O", 0.7131, 0.4746, 0.5325], ["O", 0.4578, 0.38, 0.2265], ["Ta", 0.2753, 0.3728, 0.5329], ["O", 0.1954, 0.7046, 0.5197], ["O", 0.0223, 0.8831, 0.9587], ["O", 0.8019, 0.7544, 0.4122], ["O", 0.7812, 0.7815, 0.8863], ["O", 0.5797, 0.4189, 0.6954], ["O", 0.0556, 0.0607, 0.3842], ["O", 0.3635, 0.5148, 0.8429], ["O", 0.4644, 0.1307, 0.1547], ["Ta", 0.4213, 0.986, 0.7626], ["O", 0.3891, 0.5217, 0.5622], ["O", 0.3115, 0.3133, 0.7099], ["O", 0.842, 0.4547, 0.7901], ["O", 0.7764, 0.947, 0.6871], ["O", 0.2342, 0.4357, 0.3573], ["O", 0.2674, 0.0424, 0.6776], ["O", 0.2557, 0.9319, 0.4348], ["O", 0.7037, 0.6488, 0.217], ["Zr", 0.6126, 0.4941, 0.1303], ["Ta", 0.6482, 0.7856, 0.3168], ["Ta", 0.5549, 0.557, 0.5683], ["O", 0.7375, 0.2073, 0.1786], ["O", 0.9597, 0.2309, 0.0844], ["O", 0.2279, 0.7235, 0.9987], ["Zr", 0.8075, 0.5596, 0.3718], ["O", 0.761, 0.9175, 0.2492], ["Zr", 0.3871, 0.7934, 0.0906], ["Zr", 0.674, 0.0198, 0.5326], ["O", 0.5907, 0.8803, 0.4467], ["O", 0.9498, 0.592, 0.5094], ["O", 0.1329, 0.8159, 0.7552], ["O", 0.2052, 0.6412, 0.2334], ["O", 0.3652, 0.944, 0.9444], ["O", 0.431, 0.3054, 0.4751], ["Zr", 0.3323, 0.1133, 0.0131], ["Ta", 0.1909, 0.0213, 0.2908], ["O", 0.7146, 0.4192, 0.2775], ["O", 0.454, 0.1364, 0.8557], ["O", 0.6542, 0.605, 0.9605], ["Ta", 0.1564, 0.1742, 0.7205], ["O", 0.5371, 0.8655, 0.1867], ["O", 0.5894, 0.1276, 0.3714], ["O", 0.3043, 0.152, 0.3348], ["O", 0.1463, 0.4804, 0.5662], ["O", 0.5933, 0.6777, 0.6877], ["Ta", 0.1872, 0.8561, 0.58], ["O", 0.9172, 0.3517, 0.6032], ["O", 0.0127, 0.0989, 0.67], ["O", 0.9263, 0.6722, 0.7636], ["O", 0.5626, 0.3793, 0.9943], ["O", 0.8355, 0.0371, 0.4472], ["O", 0.4518, 0.7304, 0.9213], ["Zr", 0.7133, 0.0613, 0.8306], ["O", 0.1377, 0.5621, 0.806], ["Zr", 0.9412, 0.8564, 0.7801], ["O", 0.9719, 0.6497, 0.0491], ["Zr", 0.3022, 0.4985, 0.1902], ["O", 0.8056, 0.4508, 0.0623], ["O", 0.9326, 0.2784, 0.344], ["O", 0.8891, 0.0592, 0.8778], ["O", 0.0242, 0.7503, 0.3076], ["Zr", 0.4944, 0.3237, 0.8397], ["Zr", 0.6421, 0.0524, 0.1768], ["Zr", 0.9947, 0.5155, 0.6754], ["Ta", 0.6105, 0.7397, 0.8504], ["O", 0.0246, 0.9519, 0.1868], ["Ta", 0.4582, 0.2288, 0.3227], ["O", 0.1607, 0.1068, 0.8917], ["O", 0.3549, 0.8267, 0.6979], ["O", 0.6724, 0.0336, 0.0056], ["O", 0.332, 0.2918, 0.955], ["Zr", 0.9434, 0.1858, 0.5], ["O", 0.1886, 0.4525, 0.0465], ["Zr", 0.8444, 0.5921, 0.9334], ["O", 0.6788, 0.2456, 0.8074]]}, "run_times": ["r²SCAN and HSE06 on the channel's crystal in our DFT code (8 atoms): 26 s on 16 vCPUs (Intel Xeon).", "melt, quench and vibrations of the glass with PET-MAD, 6 runs (96 atoms): 2,016 to 2,925 s each on 4 vCPUs (AMD EPYC).", "r²SCAN relaxation of the glass in our DFT code, 6 runs (96 atoms): 234 to 653 s each on 16 vCPUs (AMD EPYC, Intel Xeon).", "levels of the glass in our DFT code, once with HSE06 and twice with dielectric-dependent PBE0, 6 runs (96 atoms): 194 to 673 s each on 16 vCPUs (AMD EPYC, Intel Xeon).", "melt and quench of the insulator on the channel with PET-MAD, 10 runs (216 atoms): 495 to 1,370 s each on 16 vCPUs (AMD EPYC, Intel Xeon).", "r²SCAN relaxation of the stack in our DFT code, 10 runs (216 atoms): 96 to 228 s each on 16 vCPUs (AMD EPYC, Intel Xeon)."]}